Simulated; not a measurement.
{"formula": "La8Zn2In", "space_group": "C2/m", "property": "orbital make-up of the electronic states", "method": {"name": "r²SCAN, with Löwdin's projections of the states", "program": "our DFT code", "known_error": "In our tests on 61 crystals, our DFT code and VASP agreed within 0.05 eV on a centre and 1 point on a share nine times in ten, but another choice of orbitals often changes a share by 10 to 60% of itself, and typically moves a centre by 0.1 eV, or by 0.3 for an early metal's d and 0.7 for a metal's p."}, "notes": ["Our DFT code projects the states on free atoms' orbitals, made orthogonal by Löwdin's method, and our own script averages over energy, so counts and shares are approximate.", "A shell's centre is the mean energy of the middle 80% of its filled states, over all its element's atoms, and its marks are the means around their 10% and 90% points. Its count includes its share of the bonds, so a formally empty shell has one too.", "In our tests against measurement (in arXiv:1505.05245 and arXiv:2007.11150), r²SCAN put the d states of Zn and Cd 1.6 to 3.2 eV too high.", "Energies are from the Fermi level, and states are counted down to −12 eV, or −17 for La 5d, Zn 3d, In 5s and In 5p. A shell may have gaps between its marks, so its centre is a mean and needn't be a level. Weight in a distant band can pull a mark far out, and the centre too.", "Densities of states are of both spins, and are converged to about 5%, except beside narrow peaks and in dips. Those at the Fermi level are averaged over about 0.1 eV, so beside a steep edge they take in its tail.", "The rest of the states lies in shells that aren't named, such as most elements' outer s, or in no orbital, as between the atoms. Most metals' empty p shells aren't projected on, so their neighbours' counts and shares take in part of that weight.", "The d shell of La is wide enough to take in part of the neighbours' states, so its weight in the filled states and at the Fermi level can be too high.", "The f shell of La is empty in the free atom, so its count is mixed in from other states, and its weight in the filled states and at the Fermi level depends much on the projection.", "These states are calculated without spin–orbit coupling, which would split In 5p."], "values": {"filled_shells": {"La 5d": {"electrons_per_atom": 2.4, "centre_eV": -1.09, "lower_mark_eV": -3.3, "upper_mark_eV": -0.3}, "La 4f": {"electrons_per_atom": 0.1, "centre_eV": -0.74, "lower_mark_eV": -2.5, "upper_mark_eV": -0.1}, "Zn 3d": {"electrons_per_atom": 9.9, "centre_eV": -7.16, "lower_mark_eV": -7.2, "upper_mark_eV": -7.1}, "In 5s": {"electrons_per_atom": 1.2, "centre_eV": -5.31, "lower_mark_eV": -5.5, "upper_mark_eV": -4.2}, "In 5p": {"electrons_per_atom": 2.1, "centre_eV": -1.34, "lower_mark_eV": -2.0, "upper_mark_eV": -0.4}}, "states_at_the_fermi_level_per_eV_per_atom": 1.01, "mean_states_per_eV_per_atom_in_ranges_from_the_fermi_level": {"−1.5 to 0 eV": 1.12, "−0.3 to 0 eV": 0.88, "0 to 0.3 eV": 1.09, "0 to 1.5 eV": 1.46}, "shares_at_the_fermi_level_percent": {"La 5d": 76, "La 4f": 8, "In 5p": 4, "the rest": 12}, "states_at_the_fermi_level_per_eV_per_atom_of_its_element": {"La 5d": 1.05, "La 4f": 0.11, "Zn 3d": 0.017, "In 5s": 0.031, "In 5p": 0.4}}, "structure": {"cell": {"a": 18.583, "b": 5.075, "c": 8.184, "beta": 115.07}, "sites": [["La", "4i", 0.0878, 0, 0.4633], ["La", "4i", 0.1783, 0, 0.9765], ["La", "4i", 0.3146, 0, 0.708], ["La", "4i", 0.4659, 0, 0.2406], ["Zn", "4i", 0.3176, 0, 0.3321], ["In", "2a", 0, 0, 0]], "relaxed_in": "r²SCAN", "starting_structure": "a calculated one from the Alexandria database"}, "ground_state": {"method": "r²SCAN", "program": "our DFT code", "energy_above_hull_meV_per_atom": 27, "magnetic_order": "none"}, "notes_on_the_results": {"notes": ["Within 1.5 eV of the Fermi level the density of states, per eV and atom and averaged over about 0.1 eV, is highest (2.34) at the upper end of that range. Within 1.5 eV of the Fermi level it is lowest (0.80) at −0.15 eV."]}, "run_times": {"this_property": ["Our DFT code, r²SCAN single point with density of states (11 atoms, 245 k-points, 1,764-point k-mesh for the density of states): 1.8 min on 16 vCPUs (AMD EPYC)."]}}